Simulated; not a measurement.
{"formula": "C2H14N2O6P2", "space_group": "P2_1/c", "property": "refractive index and optical absorption", "method": {"name": "r²SCAN+rVV10 by independent particles, moved to HSE06's gap, without excitons, local fields, phonons or spin–orbit coupling", "program": "dft", "known_error": "In our tests on three crystals of molecules or rare-gas atoms the refractive index was 6 to 9% too high, partly because their relaxed cells are denser than the measured ones."}, "notes": ["The onsets rest on HSE06's gap, which is too narrow in such crystals, and leave out excitons, which lower a real edge and so take back much of that error, or reverse it. In our two tests, that gap lay 0.3 and 0.4 eV above the measured edge of absorption.", "The remaining notes are on the crystal's structure and ground state.", "In a crystal of molecules, the gap in r²SCAN+rVV10 was typically 35 to 45% narrower than by G₀W₀ in our tests."], "values": {"refractive_index_at_long_wavelengths": 1.55, "electronic_permittivity": 2.39, "refractive_index_at_589_nm": 1.56, "refractive_index_at_589_nm_by_polarisation": {"along b": 1.53, "at 10° from c": 1.56, "nearly perpendicular to the bc plane": 1.57}, "birefringence_at_long_wavelengths": 0.041, "birefringence_at_589_nm": 0.042, "abbe_number": 75, "onset_of_direct_absorption_at_1_per_μm_eV": 8.25, "onset_above_band_gap_eV": 0.34, "onset_of_direct_absorption_at_10_per_μm_eV": 8.59, "direct_absorption_at_589_nm_per_μm": 0, "efficiency_of_an_ideal_solar_cell_0.5_μm_thick_by_direct_absorption_percent": 0.0}, "structure": {"cell": {"a": 4.62, "b": 15.582, "c": 6.37, "beta": 102.94}, "sites": [["C", "4e", 0.0344, 0.0254, 0.1043], ["H", "4e", 0.0597, 0.1536, 0.1954], ["H", "4e", 0.1253, 0.5106, 0.2979], ["H", "4e", 0.1675, 0.134, 0.9614], ["H", "4e", 0.1991, 0.6323, 0.533], ["H", "4e", 0.2575, 0.0116, 0.198], ["H", "4e", 0.1895, 0.6476, 0.0272], ["H", "4e", 0.4416, 0.7547, 0.8627], ["P", "4e", 0.4164, 0.1746, 0.5997], ["O", "4e", 0.1059, 0.1888, 0.4647], ["O", "4e", 0.3995, 0.6248, 0.0426], ["O", "4e", 0.4375, 0.1307, 0.8137], ["N", "4e", 0.0149, 0.1183, 0.0537]], "relaxed_in": "r²SCAN+rVV10", "starting_structure": "a measured one from the Crystallography Open Database"}, "ground_state": {"method": "r²SCAN+rVV10", "program": "dft", "energy_above_hull_meV_per_atom": 87, "magnetic_order": "none"}, "notes_on_the_results": {"notes": ["Every transition is moved up by 1.24 eV, which makes the least direct gap 7.90 eV, as in HSE06. That is also its band gap.", "The transition across r²SCAN+rVV10's least direct gap, at Γ, is forbidden or nearly so: its Kane energy 2|p|²/m is under 0.01 eV. The first transition at that point whose mean Kane energy is 1 eV or more lies 0.44 eV higher.", "Direct absorption that is under 1 per μm, but can still matter in a thick piece, begins at the least direct gap of 7.90 eV.", "Some polarisation reaches 1 per μm at 8.17 eV, and at 8.39 eV all of them do, a spread of 0.22 eV. The first polarisation lies along b and the last along a, 90° apart.", "Up to 15 eV, the mean ε₂, smoothed by 0.1 eV, has peaks of 1.7 at 9.4 eV, 2.2 at 11.1 eV and 3.0 at 13.4 eV.", "The remaining notes are on the crystal's structure and ground state.", "Its volume ends 6% smaller than in the measured structure from which it began. The calculation leaves out thermal and zero-point expansion."]}, "run_times": {"this_property": ["HSE06 single point with band energies (52 atoms, 12 k-points, bands at 7 k-points): 24 s on 16 vCPUs (Intel Xeon).", "r²SCAN+rVV10 single point with independent-particle optics (52 atoms, 40 k-points, 20-point k-mesh for the optics, 207 bands, k·p interpolation between the k-points): 54 s on 16 vCPUs (Intel Xeon).", "r²SCAN+rVV10 single point with independent-particle optics (52 atoms, 40 k-points, 1 k-point for the optics, 92 empty bands): 32 s on 16 vCPUs (Intel Xeon).", "Together these used 29 vCPU-minutes."]}}